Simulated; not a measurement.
{"formula": "LaTa4N6", "space_group": "Cmcm", "property": "electric field gradients and quadrupole couplings", "method": {"name": "r²SCAN", "program": "dft", "known_error": "In our tests on 74 crystals, 83 quadrupole couplings of various elements lay typically 10% from the measured ones, and within 25% four times in five, though small ones can be far off."}, "notes": ["The gradients are for atoms at rest. Vzz is the tensor's principal value of largest size. A coupling is the size of eQVzz/h, for the isotope's tabulated quadrupole moment Q (Stone, IAEA, INDC(NDS)-0833, 2021). A site's number counts its element's sites in the structure's order.", "Spin–orbit coupling is left out, which can move the gradients at and beside Ta. In our tests it moved some heavy elements' by next to nothing, and Bi's in Bi₂Se₃ by over half."], "caution": "Some of these results are doubtful; see the notes after them.", "values": {"sites": {"La": {"Vzz_1e21_V_per_m2": -8.75, "asymmetry": 0.68, "isotope": "139La", "quadrupole_coupling_size_MHz": 43.6, "highest_NQR_line_MHz": 8.88}, "Ta1": {"Vzz_1e21_V_per_m2": 4.11, "asymmetry": 0.45, "isotope": "181Ta", "quadrupole_coupling_size_MHz": 315, "highest_NQR_line_MHz": 66.1}, "Ta2": {"Vzz_1e21_V_per_m2": -11.9, "asymmetry": 0.69, "isotope": "181Ta", "quadrupole_coupling_size_MHz": 913, "highest_NQR_line_MHz": 186}, "N1": {"Vzz_1e21_V_per_m2": -1.38, "asymmetry": 0.13, "Vzz_axis": "towards a neighbouring Ta", "isotope": "14N", "quadrupole_coupling_size_MHz": 0.68, "highest_NQR_line_MHz": 0.532}, "N2": {"Vzz_1e21_V_per_m2": -1.39, "asymmetry": 0.92, "Vzz_axis": "along c", "isotope": "14N", "quadrupole_coupling_size_MHz": 0.685, "highest_NQR_line_MHz": 0.671}, "N3": {"Vzz_1e21_V_per_m2": 1.63, "asymmetry": 0.55, "Vzz_axis": "towards a neighbouring Ta", "isotope": "14N", "quadrupole_coupling_size_MHz": 0.807, "highest_NQR_line_MHz": 0.717}, "N4": {"Vzz_1e21_V_per_m2": -0.76, "asymmetry": 0.0, "Vzz_axis": "at 23° to its shortest bond (to Ta)", "isotope": "14N", "quadrupole_coupling_size_MHz": 0.378, "highest_NQR_line_MHz": 0.284}}}, "structure": {"cell": {"a": 3.164, "b": 10.318, "c": 15.816}, "sites": [["La", "4c", 0, 0.1528, 0.25], ["Ta", "8f", 0, 0.1035, 0.6283], ["Ta", "8f", 0, 0.3519, 0.5418], ["N", "4a", 0, 0, 0], ["N", "4c", 0, 0.8461, 0.25], ["N", "8f", 0, 0.265, 0.0925], ["N", "8f", 0, 0.4684, 0.6507]], "relaxed_in": "r²SCAN", "starting_structure": "a calculated one from the Alexandria database"}, "ground_state": {"method": "r²SCAN", "program": "dft", "energy_above_hull_meV_per_atom": 78, "magnetic_order": "none"}, "notes_on_the_results": {"notes": ["By Löwdin's projections, N1's p orbital along the axis of Vzz holds 1.48 electrons, and the two across it 1.43 each on average; N2's p orbital along the axis of Vzz holds 1.42 electrons, and the two across it 1.36 each on average; N3's p orbital along the axis of Vzz holds 1.36 electrons, and the two across it 1.41 each on average. These counts move charge from anions to cations, so they compare only between sites with like neighbours, and to about 0.03 electron. In our tests an imbalance of under 0.2 electron followed the gradient poorly.", "At La, Ta1 and Ta2, a coarser mesh of k-points may change the gradient by up to a quarter, or by 0.04 × 10²¹ V/m² where it is small.", "Where the asymmetry is near 1, Vzz's sign and axis say little."]}, "run_times": {"this_property": ["r²SCAN single point with electric field gradients, 2 runs (22 atoms): 14 s (384 k-points) and 26 s (768 k-points) on 16 vCPUs (AMD EPYC).", "r²SCAN single point (22 atoms, 384 k-points): 21 s on 16 vCPUs (AMD EPYC).", "Together these used 16 vCPU-minutes."]}}